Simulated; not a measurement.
{"formula": "Li2MnSiS4", "space_group": "I-4", "property": "magnetic ground state among collinear orders", "method": {"name": "r²SCAN", "program": "dft", "known_error": "On insulators without a U in our tests, it told rightly whether a magnet has a net moment or is an antiferromagnet in 124 of 135, missed measured ordered moments by 0.4 μB on average, and gave an order to 9 of 22 that really have none. Its competing phases and elements may have used any of our builds. Put on one zero, their energies agreed within 0.13 meV per atom in nine of ten, but about one magnetic run in fifty ended in another state."}, "notes": ["The moments are spins alone, and a site's is that within a sphere whose radius is about 0.4 of its atom's shortest bond."], "caution": "Some of these results are doubtful; see the notes after them.", "values": {"magnetic_order": "antiferromagnetic", "kind_of_order_is_decided_in_this_method": true, "net_moment_μB_per_formula_unit": 0.0, "site_moments_μB": {"Mn": [4.19, -4.19]}, "list_of_orders": [{"order": "the ground state's order (spins opposed in none of the Mn–Mn pairs at 5.57 Å and all at 6.50 Å)", "energy_meV_per_magnetic_atom": -5.6}, {"order": "spins opposed in all of the Mn–Mn pairs at 5.57 Å and half at 6.50 Å", "energy_meV_per_magnetic_atom": -5.4}, {"order": "spins opposed in half of the Mn–Mn pairs at 5.57 Å and half at 6.50 Å", "energy_meV_per_magnetic_atom": -4.7}, {"order": "parallel spins", "energy_meV_per_magnetic_atom": 0}]}, "structure": {"cell": {"a": 5.568, "c": 10.337}, "sites": [["Li", "2a", 0, 0, 0], ["Li", "2c", 0, 0.5, 0.25], ["Mn", "2b", 0, 0, 0.5], ["Si", "2d", 0, 0.5, 0.75], ["S", "8g", 0.223, 0.2769, 0.6326]], "relaxed_in": "r²SCAN", "starting_structure": "a calculated one, made by putting other elements into a structure from the Materials Project or the Crystallography Open Database and relaxing it with the learned potential PET-OMat"}, "ground_state": {"method": "r²SCAN", "program": "dft", "energy_above_hull_meV_per_atom": 6}, "notes_on_the_results": {"notes": ["By their coarse meshes of k-points, the list's energies can be several meV off.", "The crystal lies 6 meV per atom above another structure of this formula, one built by analogy with a form of Li₂MnGeS₄, in space group Pna2_1.", "Spins are parallel out to 5.57 Å, and opposed in all of the Mn–Mn pairs at 6.50 Å and in none at 7.87 Å. The spins form alternating (001) layers, 5.2 Å apart.", "This is the lowest state found from four collinear starts. The list's distances and energies, per Mn, are from rougher runs with fewer k-points, on the structure relaxed from parallel spins. With the full k-points, and relaxed only where that promised a gain, this state lies 5.7 meV per Mn below parallel spins. Relaxing this order promised next to no gain, so its structure is the one to which the parallel start relaxed.", "Without a U, the gap in r²SCAN of a compound with moments on an open d shell can be several times too narrow."]}}